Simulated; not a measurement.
{"formula": "LaSeF", "space_group": "P6_3/mmc", "property": "relaxed structure and formation energy", "method": {"name": "r²SCAN", "program": "dft", "known_error": "On oxides and halides in our tests, it missed measured formation enthalpies by 0.07 eV per atom and volumes by 1% on average. Its competing phases and elements may have used any of our builds. Put on one zero, their energies agreed within 0.13 meV per atom in nine of ten, but about one magnetic run in fifty ended in another state."}, "notes": ["A learned potential took the relaxation's first steps, and DFT finished it. No distortion of lower symmetry was looked for, except any that an order of spins or orbitals brings, so the crystal may be unstable against one.", "The hull is built from a list of measured and predicted phases of these elements, in the same method. Most of those were relaxed by a learned potential and then loosely by DFT, which in a few left the potential's cell as it was.", "The formation energy is relative to double hcp La, trigonal Se and F₂ molecules.", "The relaxed crystal is itself among the listed phases, one from the Materials Project.", "The gap in r²SCAN is typically 20 to 30% too narrow, by our tests."], "structure": {"cell": {"a": 4.223, "c": 8.247}, "sites": [["La", "2c", "1/3", "2/3", 0.25], ["Se", "2a", 0, 0, 0], ["F", "2d", "1/3", "2/3", 0.75]], "relaxed_in": "r²SCAN", "before_relaxation": {"source": "a calculated one from the Materials Project", "space_group": "P6_3/mmc", "cell": {"a": 4.221, "c": 8.228}, "sites": [["La", "2c", "1/3", "2/3", 0.25], ["Se", "2a", 0, 0, 0], ["F", "2d", "1/3", "2/3", 0.75]]}}, "values": {"formation_energy_eV_per_atom": -3.346, "energy_above_hull_meV_per_atom": 0, "cohesive_energy_eV_per_atom": 5.79, "band_gap_eV": 2.14, "gap_is_direct": true, "least_direct_gap_eV": 2.14, "density_g_per_cm3": 6.18, "volume_Å3_per_atom": 21.23, "magnetic_order": "none", "dimensions_of_bonding": 3, "is_polar": false, "nearest_neighbours_Å": {"La–F": 2.44, "La–Se": 3.19}, "neighbours": {"La": "3 F at 2.44 Å and 6 Se at 3.19 Å", "Se": "6 La at 3.19 Å", "F": "3 La at 2.44 Å"}, "lowest_mixture_of_other_formulas": [{"formula": "La2SeF4", "space_group": "R-3m", "share_of_atoms": 0.583, "formation_energy_eV_per_atom": -4.026, "structure_is_by_analogy": true}, {"formula": "La2Se3", "space_group": "Pnma", "share_of_atoms": 0.417, "formation_energy_eV_per_atom": -2.348, "structure_is_by_analogy": true}], "energy_above_that_mixture_meV_per_atom": -19}, "measured": ["Measured: band gap 2.81 eV (powder, diffuse reflectance)."], "notes_on_the_results": {"notes": ["Through its 6 Se and 3 F, La shares faces with 6 La, edges with 6 La, and corners with 6 La.", "Only estimates put some other structures of this formula higher, so one may still be lower. They rest partly on a stored DFT result in the DFT code's r²SCAN+D4, shifted by a fit to the scale of the DFT code's r²SCAN, and partly on structures that a learned potential relaxed, and DFT didn't. Of those with another symmetry than this one, the nearest are in space groups P4/nmm and Pnma, and are estimated to lie about 20 and 80 meV per atom higher.", "No moments survive from a start with parallel spins.", "The band gap is direct, at Γ."]}, "run_times": {"relaxation_and_ground_state": ["r²SCAN single point, 2 runs (6 atoms): 8 s (405 k-points) and 9 s (108 k-points, spin-polarised) on 4 vCPUs (AMD EPYC).", "r²SCAN relaxation (6 atoms, 108 k-points, 4 steps): 7 s on 4 vCPUs (AMD EPYC).", "r²SCAN single point with band energies, 2 runs (6 atoms, 108 k-points): 6 s (bands at 3 k-points) and 10 s (bands at 60 k-points) on 4 vCPUs (AMD EPYC).", "Together these used 2.7 vCPU-minutes."]}}